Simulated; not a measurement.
{"fragment": "SiH3", "formula": "SiH3", "face": "Co(0001)", "about": "Part of a network of reactions for the thermal atomic layer deposition of Co on itself. The slab was cut from the crystal at rev-vdW-DF2's lattice (a = 2.478, c = 4.003 Å), and is 6.0 Å thick, with its lowest 50% of atoms held. It's a magnet in rev-vdW-DF2, with up to 1.7 μB on an atom, and the learned potentials that proposed its structures take no spin. In rev-vdW-DF2's tests of this slab with Cl, CO and an adatom, a finer k-mesh than the energies' moved an energy of adsorption by up to 0.02 eV (1.2%), a wider cell (where the site was the same) by 0.01 eV (0.7%), and more held layers by 0.02 eV (0.9%), where the percentages are of those energies' mean size. r²SCAN+rVV10 makes the clean slab a stronger magnet than rev-vdW-DF2 does (1.80 μB an atom against 1.67), and can stand apart on it: counted from CH₄ and H₂, it puts a C atom 0.67 eV higher, against at most 0.13 on the pure metals without spin.", "method": "Plane-wave PAW DFT. rev-vdW-DF2 made the structures and vibrations, from starts that learned potentials proposed, and r²SCAN+rVV10, optB88-vdW and RPBE are single points on those structures. optB88-vdW is close kin to rev-vdW-DF2, so their agreement shows little, and RPBE has no dispersion, so it binds large fragments too weakly. A star marks what is adsorbed. Each fragment is alone in its cell on a clean face, where a film that grows is crowded and rough. Energies are electronic, with no zero-point energy unless they say so. The slab is Co64, with its lowest 32 atoms held, in a cell of 0.85 nm² by 22.5 Å, with a dipole correction. Its k-mesh is 2×2 shifted for structures and 3×3 shifted for energies, which are extrapolated from a Gaussian smearing of 0.2 eV. Each energy had a search for lower electronic states. rev-vdW-DF2's also tested for a magnet, and the other methods have spin only where it found one. Free molecules and solids were relaxed in rev-vdW-DF2 too, in cells and meshes of their own, and each method has one cutoff for them and the slab. Atoms count as bonded within 1.22 times the sum of their covalent radii plus 0.1 Å, and hollows of different stacking aren't told apart. Wavenumbers are with the slab held still, so by the reduced mass the stretch of a bond to one of its atoms is too low, by up to about half where that atom is much the lighter.", "search": "The learned potential PET-MAD relaxed 32 starts, which were made by docking it at random sites. Another learned potential relaxed 96 more starts. DFT relaxed 2 of the proposed structures.", "known_errors": ["Against 9 binding energies of H, O and small molecules on Ru, Rh and Ir, derived from measurements, the mean absolute error was 0.33 eV (29% of the mean size) in rev-vdW-DF2, 0.49 (43%) in r²SCAN+rVV10, 0.33 (29%) in optB88-vdW and 0.29 (25%) in RPBE. In rev-vdW-DF2, all of them were too strong. RPBE's error is mostly that of NH₃ and two alkanes, which it binds too weakly or not at all. In rev-vdW-DF2, 7 differences between them of over 0.2 eV (0.61 on average) were 25% off, and 100% had the right sign. So rev-vdW-DF2 missed our pass mark (0.2 eV and 25%, with differences under 50% off and 85% right in sign). Trends between faces are barely tested. No measured case had a halogen, a precursor or a large ligand, or was on Mo or a compound.", "A random 75 early fragments were searched again, about three times as hard and from another seed. In rev-vdW-DF2 that found a state over 0.1 eV lower (3% of a mean formation energy) in 6 of them, by at most 0.8 eV. The larger ones among them had had about 50 to 65 starts on PET-MAD, where later ones have 112."], "first_starts_that_became_something_else_on_PET-MAD": {"SiH* + 2 H*": 18, "3 H* + Si*": 14}, "formation_energy_eV": {"reaction": "SiH4(g) → SiH3* + 0.5 H2(g)", "rev-vdW-DF2": -1.67, "r²SCAN+rVV10": -1.66, "optB88-vdW": -1.47, "RPBE": -0.93, "range": "0.74 eV, 52% of their mean size (0.20 eV without RPBE)", "signs": "agree"}, "in_rev-vdW-DF2": {"bonded": "Si to 3 Co; H to 1 Co (×2)", "bonds_to_the_slab_Å": {"Si1–Co(s)": [2.23, 2.25, 2.25], "H2–Co(s)": [1.58], "H4–Co(s)": [1.59]}, "own_bonds_Å": {"Si1–H2": 1.76, "Si1–H3": 1.49, "Si1–H4": 1.76}, "bader_charge_e": 0.06, "bader_charges_e": {"Si1": 1.5, "H2": -0.41, "H3": -0.61, "H4": -0.42}, "work_function_eV": {"clean": 5.21, "with_it": 4.87}, "d_band_centre_of_the_bonded_atoms_when_clean_eV": -1.39, "moment_of_the_cell_μB": {"clean": 106.89, "with_it": 105.05}, "largest_move_of_a_slab_atom_Å": 0.1, "wavenumbers_cm-1": "184 186 328 349 389 468 555 846 867 1592 1602 2144", "poses_and_their_eV_above_it_on_the_structures_mesh": [["Si to 3 Co; H to 1 Co (×2)", 0.0], ["Si to 3 Co; H to 1 Co (×2)", 0.03]], "structure_Å": "Si1 0.00 0.00 1.70; H2 0.25 1.74 1.63; H3 -0.12 -0.07 3.18; H4 1.63 -0.67 1.62; Co(s) -1.25 -0.72 0.00; Co(s) 1.36 -0.72 0.06; Co(s) 0.06 1.54 0.07"}, "run_times": ["a search for a fragment's poses with the learned potential PET-MAD (68 atoms): 106 s on 16 vCPUs (AMD EPYC).", "relaxations with a learned potential, and not DFT (68 atoms): 14 s on one shared H100.", "rev-vdW-DF2 relaxation of a slab, 3 runs (64 to 68 atoms): 82 to 377 s each on 16 vCPUs (Intel Xeon).", "rev-vdW-DF2 single point on a slab, with a search for lower electronic states, 3 runs (64 to 68 atoms): 138 to 302 s each on 16 vCPUs (Intel Xeon).", "r²SCAN+rVV10 single point on a slab, with a search for lower electronic states, 2 runs (64 to 68 atoms): 241 to 979 s each on 16 vCPUs (AMD EPYC, Intel Xeon).", "optB88-vdW single point on a slab, with a search for lower electronic states, 2 runs (64 to 68 atoms): 277 to 300 s each on 16 vCPUs (AMD EPYC, Intel Xeon).", "RPBE single point on a slab, with a search for lower electronic states, 2 runs (64 to 68 atoms): 120 to 124 s each on 16 vCPUs (AMD EPYC).", "rev-vdW-DF2 force constants of an adsorbate by finite differences in the DFT code (68 atoms): 477 s on 16 vCPUs (Intel Xeon)."]}